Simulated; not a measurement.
{"formula": "NaIn2WF8", "space_group": "C2/m", "property": "electric field gradients and quadrupole couplings", "method": {"name": "r²SCAN+U (U = 3 eV on W)", "program": "dft", "known_error": "In our tests on 74 crystals, none a known magnet or with a U, 83 quadrupole couplings lay typically 10% from the measured ones, but small ones can be far off, and in four salts with nearly degenerate d orbitals Fe's Mössbauer splittings were mostly 1.6 to 3 times too large."}, "notes": ["The gradients are for atoms at rest. Vzz is the tensor's principal value of largest size. A coupling is the size of eQVzz/h, for the isotope's tabulated quadrupole moment Q (Stone, IAEA, INDC(NDS)-0833, 2021). A site's number counts its element's sites in the structure's order.", "Spin–orbit coupling is left out, which can move the gradients at and beside In and W. In our tests it moved some heavy elements' by next to nothing, and Bi's in Bi₂Se₃ by over half.", "We haven't compared a gradient at W with measurement, so the known error doesn't cover it.", "The gradients are those of the magnetic state, whose order, uneven filling of the orbitals or slight distortion can give a site a gradient or an asymmetry that the structure's symmetry forbids. Where it makes a site's atoms differ, the largest is given. An NQR line leaves out the hyperfine field of that order, which would split it.", "The remaining notes are on the crystal's structure and ground state.", "The gap in r²SCAN+U may be too narrow, but a U on Mo or W can also open a gap in a crystal that is really a metal.", "r²SCAN+U can choose the wrong magnetic order, or give one to a crystal that really has none."], "caution": "Some of these results are doubtful; see the notes after them.", "values": {"sites": {"Na": {"Vzz_1e21_V_per_m2": 1.64, "asymmetry": 0.27, "isotope": "23Na", "quadrupole_coupling_size_MHz": 4.11, "highest_NQR_line_MHz": 2.08}, "In": {"Vzz_1e21_V_per_m2": -16.3, "asymmetry": 0.1, "Vzz_axis": "at 38° to its shortest bond (to F)", "isotope": "115In", "quadrupole_coupling_size_MHz": 304, "highest_NQR_line_MHz": 50.7}, "W": {"Vzz_1e21_V_per_m2": -10.0, "asymmetry": 0.84}, "F1": {"Vzz_1e21_V_per_m2": 6.89, "asymmetry": 0.52}, "F2": {"Vzz_1e21_V_per_m2": 9.71, "asymmetry": 0.63}, "F3": {"Vzz_1e21_V_per_m2": -7.23, "asymmetry": 0.94}}}, "structure": {"cell": {"a": 7.542, "b": 7.507, "c": 6.691, "beta": 93.06}, "sites": [["Na", "2a", 0, 0, 0], ["In", "4i", 0.4856, 0, 0.7308], ["W", "2c", 0, 0, 0.5], ["F", "4g", 0, 0.328, 0], ["F", "4i", 0.1832, 0, 0.7397], ["F", "8j", 0.1238, 0.1782, 0.3488]], "relaxed_in": "r²SCAN+U (U = 3 eV on W)", "starting_structure": "a calculated one from the Alexandria database"}, "ground_state": {"method": "r²SCAN+U", "program": "dft", "energy_above_hull_meV_per_atom": 181, "magnetic_order": "antiferromagnetic", "kind_of_order_is_decided_in_this_method": false}, "notes_on_the_results": {"notes": ["By Löwdin's projections, In's p orbital along the axis of Vzz holds 0.47 electrons, and the two across it 0.25 each on average. These counts move charge from anions to cations, so they compare only between sites with like neighbours, and to about 0.03 electron. In our tests such counts followed large changes of a gradient, but not always those of about 10%.", "Where the asymmetry is near 1, Vzz's sign and axis say little.", "The remaining notes are on the crystal's structure and ground state.", "The crystal's relaxation began in space group P-1 with 12 atoms in the primitive cell, and ended within 0.03 Å of the higher symmetry of space group C2/m.", "Started from a learned potential's guess instead, DFT relaxes the crystal into another form, with space group P-1 and 17.67 Å³ per atom, which is 22 meV per atom lower, and which the energy above the hull doesn't count.", "The lowest calculated mixture of competing phases rests on the fitted energy of W, with which that metal's compounds are usually off by 0.1 eV for each of its atoms, and seldom by over 0.3. Alloys and other metal-rich compounds of W are left out in r²SCAN+U, and one of them might lower the mixture.", "The electrons with a U may settle in several states, and this is the lowest that a search found in this cell.", "The ground state leaves out spin–orbit coupling, which is strong on W, and can change or remove the moments, and with them the order and any gap."]}, "run_times": {"this_property": ["r²SCAN+U single point with electric field gradients (24 atoms, 120 k-points, spin-polarised): 84 s on 16 vCPUs (Intel Xeon).", "r²SCAN+U single point (24 atoms, 120 k-points, spin-polarised): 1.8 min on 16 vCPUs (Intel Xeon).", "Together these used 51 vCPU-minutes."]}}